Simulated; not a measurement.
{"formula": "ZnSiAsP", "space_group": "I2_12_12_1", "property": "point defect", "of": {"defect": "Al on Si's site"}, "method": {"name": "r²SCAN supercell at one k-point, searched from several starting structures in PBEsol, corrected for its size, and set against HSE06's band edges", "program": "VASP 6.6.1, with our DFT code for the band edges and the permittivity, and pydefect 0.10.1 for the correction", "known_error": "Twenty-four acceptors' levels were 0.26 eV from measured ones on average, and mostly too deep; formation energies were 0.5 eV off for Schottky and Frenkel pairs, nearly all in halides, and a like calculation of neutral oxygen vacancies was 0.8 eV off."}, "notes": ["Charges from +1 to −1 were calculated, in a supercell of 48 atoms whose images lie 10.2 Å apart. There, at one mean-value k-point, away from Γ, VASP relaxed nine defect structures with PBEsol, and then, with r²SCAN, the best at each charge that the defect held. A relaxation stops, often at its first step in the second functional, once it is predicted to gain under 4 meV more in the first or 8 meV in the second, and that gain is counted. One that runs out of steps may have up to 50 meV left. The size correction (after Kumagai and Oba) uses a static permittivity of 11.9.", "Only the nearest neighbours are listed, so longer bonds may be left out.", "The remaining notes are on the crystal's structure and ground state.", "The gap in r²SCAN is typically 20 to 30% too narrow, by our tests."], "structure": {"cell": {"a": 5.471, "b": 5.509, "c": 10.694}, "sites": [["Zn", "4c", 0, 0.25, 0.1175], ["Si", "4c", 0, 0.25, 0.6213], ["As", "4a", 0.26, 0, 0.25], ["P", "4b", 0.25, 0.5197, 0]], "relaxed_in": "r²SCAN", "starting_structure": "a calculated one from the Materials Project"}, "values": {"host_band_gap_eV": 1.81, "stable_charges": [0, -1], "transition_levels": [{"charges": "0/-1", "above_valence_band_eV": 0.04, "below_conduction_band_eV": 1.78, "kind": "shallow acceptor"}], "formation_energy_with_fermi_level_at_valence_band_top_eV": {"+1": 1.59, "0": 0.87, "-1": 0.91}, "formation_energy_with_fermi_level_in_mid_gap_eV": 0.0, "growth_for_these_energies": {"favours_the_defect": "most", "chemical_potentials_from_elements_at_0_K_eV": {"Al": -1.02, "Si": -0.45}, "in_equilibrium_with": ["the phases into which the crystal would decompose, in its place", "solid ZnSiAs₂ from the Materials Project", "solid AlAs from the Materials Project", "solid Zn₃As₂ from the Materials Project", "solid ZnAs₂ from the Materials Project"]}}, "ground_state": {"method": "r²SCAN", "program": "our DFT code", "energy_above_hull_meV_per_atom": 8, "magnetic_order": "none"}, "notes_on_the_results": {"notes": ["Aligned by the mean electrostatic potential, HSE06's valence-band top lies 0.27 eV below r²SCAN's, and its conduction-band bottom 0.13 eV above r²SCAN's, whose gap is 1.41 eV with the supercell's settings. Unless it is said below, a deep level stays put while those edges move, so its depth changes by that edge's shift.", "The level (0/−1) is shallow: no deeper state of its hole was found by a search that began in PBEsol, and a hydrogen-like model with a calculated band mass of 0.41 free-electron masses binds it by roughly 0.039 eV. No positive state was found to be stable in the gap (though the crossing (+1/−1) lies only 0.34 eV inside the valence band).", "At a charge of −1, it has 2 P at 2.34 Å and 2 As at 2.41 Å, where Si had 2 P at 2.27 Å and 2 As at 2.35 Å.", "At a charge of +1 it or the atoms near it can rearrange, but the best such structure that was found misses being stable by 0.72 eV where it comes nearest: it has 2 As at 2.33 Å and 2 P at 2.34 Å, where Si had 2 P at 2.27 Å and 2 As at 2.35 Å, and lies 0.4 Å off the site, and 2 P atoms have moved 0.7 to 0.8 Å off their sites, and two P have formed a bond of 2.35 Å.", "These energies put the crystal 8 meV per atom above its competing phases of other formulas, which is within the functional's error, so it is taken as level with them, which narrows the chemical potentials' range or fixes them.", "With the Fermi level less than 0.91 eV below the conduction-band bottom its energy is below zero, so it would form until it had pushed the Fermi level back."]}, "run_times": {"this_property": ["Our DFT code, r²SCAN single point (8 atoms, 72 k-points): 11 s on 4 vCPUs (Intel Xeon Platinum 8259CL).", "Our DFT code, HSE06 single point with band energies (8 atoms, 5×5×5 k-mesh, bands at 3 k-points): 69 s on 16 vCPUs (AMD EPYC).", "Our DFT code, r²SCAN single point with band energies (8 atoms, 128 k-points, bands at 4 k-points): 10 s on 4 vCPUs (AMD EPYC).", "Our DFT code, r²SCAN DFPT Γ-point phonons, permittivity and Born charges with their ground state (8 atoms, 128 k-points, 432-point k-mesh for the density and further k-points of its own for the field's response): 43 s on 16 vCPUs (AMD EPYC).", "pydefect, finite-size charge corrections, 8 runs: 2 s each on 4 vCPUs, summing to 16 s.", "Its runs, timed or not, include those on the perfect crystal, and any on an element, but not those behind its hull of competing phases."]}}